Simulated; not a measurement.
{"material": "amorphous Ti₀.₉Er₀.₁O₁.₉₅ on Si", "family": "amorphous insulators on silicon, germanium and other cubic channels", "design": {"channel": "Si", "host": "Ti", "guest": "Er", "share": 0.1, "nitrogen": 0}, "what": "one periodic stack of amorphous Ti₀.₉Er₀.₁O₁.₉₅ and Si(001), with two interfaces", "formula": "Er4Ti35O92Si88", "method": "A stack is periodic, with two abrupt interfaces on Si(001), and has no native oxide, interlayer, hydrogen or fixed charge. The insulator has just enough extra anions to take the electrons of the faces' cut bonds. The insulator was melted and quenched between the faces by the learned potential PET-MAD, with every mass set to 25 u, under restraints that keep the channel whole, its back bonds free of anions, the anions apart and the film unpolarised. Then r²SCAN relaxed it for up to about eight steps at one k-point, with the channel's inner planes held, and lined up the two sides by the potentials at their atoms. The insulator's edges are medians over 6 cells of the glass alone, which PET-MAD quenched and r²SCAN relaxed. They are from PBE0 with 1/ε∞ of exact exchange, in one snapshot of PET-MAD's zero-point and 300 K vibrations. The channel's edges are HSE06's at r²SCAN's lattice, with the valence edge raised as spin–orbit coupling raises r²SCAN's. The code is our DFT code, but for the channel's lattice and spin–orbit shift and the glass's ε∞, which are VASP's.", "check_against_measurements": {"summary": "This method failed its check, against internal photoemission from one group on 12 channels and photoemission from seven groups on silicon. Between channels, a change in the insulator's conduction edge over the channel's valence edge was 0.68 eV off (root mean square), where 0.5 was allowed and predicting no change gives 0.70. A change of insulator was 0.69 eV off for electrons, against 0.64, and 0.87 for holes, against 0.92. Without silica, both were about twice as far off as predicting no change. Against internal photoemission, the conduction edges of insulators other than silica lay 0.5 eV too low on silicon, on average, and 0.5 eV too high on germanium. Barriers for holes were 0.7 eV too high on average, and Al₂O₃'s and HfO₂'s on silicon 0.9 to 2.3 eV too high. Nine of the alloy channels weren't compared, SiGe among them. The channel's gap, which the barrier for electrons subtracts, is unchecked, as are the density, the permittivity and the bonds.", "properties": {}}, "known_limit": "Where our DFT code holds a lanthanide's 4f shell in the core, it uses pslibrary's PAW files with an added f projector. That projector was set by agreement with VASP, so a repeat in VASP isn't wholly independent.", "caveats": ["The potential feels no long-range field, and it sets where the ions near the interface end up, and so the interface's dipole. Melting eight pairs again in r²SCAN moved their mean barriers by up to 0.7 eV, and the standard errors leave that out.", "A stack has a gap if r²SCAN gives it over 0.3 eV at its one k-point. The others are averaged in, and the mean is unsound if they are the majority.", "The learned potential treated Er as Y. DFT has Er with its 4f shell in the core, so the edges leave out any 4f levels.", "By our own rule, a cell is partly crystallised if its cations' strongest Bragg peak is over half a perfect crystal's. Glassy ones have 0.15 to 0.4 of it, and some lie between.", "The hybrid's gaps of these glasses can miss those of real films by about 2 eV either way. Silica's is 9.9 eV against a measured 8.9 (Afanas'ev and Stesmans, 2000)."], "against_photoemission": "This very pair wasn't compared. In the check's TiO₂ on Si, the barrier for holes is 1.13 eV above one group's measured value. This design may miss by another amount.", "this_stack": {"electron_barrier_ev": 0.191, "hole_barrier_ev": 3.562, "r2scan_gap_at_one_k_point_ev": 0.273}, "mean_of_all_stacks": {"electron_barrier_ev": 0.252, "hole_barrier_ev": 3.5, "percent_with_a_gap": 50.0}, "partly_crystallised": false, "strongest_bragg_peak_of_the_cations": 0.222, "mean_atom_of_the_channel_faces": {"bonds_to_insulator_anions": 2.0, "bonds_to_insulator_cations": 0.0, "bonds_along_the_face": 0.0, "share_with_under_four_bonds": 0.0}, "largest_force_left_ev_angstrom": 0.557, "quench_ps": 14.4, "structure_from_learned_potential": {"lattice_angstrom": [[10.88, 0.0, 0.0], [0.0, 10.88, 0.0], [0.0, 0.0, 30.161]], "sites_fractional": [["Si", 0.9899, 0.9753, 0.4505], ["Si", 0.2681, 0.2675, 0.4464], ["Si", 0.0216, 0.513, 0.4566], ["Si", 0.2336, 0.7165, 0.4525], ["Si", 0.5372, 0.0216, 0.4589], ["Si", 0.751, 0.2241, 0.4514], ["Si", 0.4704, 0.479, 0.4527], ["Si", 0.7707, 0.7821, 0.4529], ["Si", 0.1224, 0.377, 0.4052], ["Si", 0.3834, 0.1176, 0.4097], ["Si", 0.131, 0.866, 0.4076], ["Si", 0.3745, 0.6202, 0.4043], ["Si", 0.6325, 0.3764, 0.412], ["Si", 0.8827, 0.1173, 0.4041], ["Si", 0.6272, 0.8801, 0.4071], ["Si", 0.8749, 0.6241, 0.4119], ["Si", 0.0005, 0.2502, 0.3606], ["Si", 0.2535, 0.998, 0.3631], ["Si", 0.9991, 0.7462, 0.3626], ["Si", 0.2479, 0.4992, 0.3594], ["Si", 0.5042, 0.2504, 0.3637], ["Si", 0.75, 0.0, 0.3598], ["Si", 0.501, 0.7519, 0.3622], ["Si", 0.7508, 0.5017, 0.3641], ["Si", 0.125, 0.125, 0.3156], ["Si", 0.375, 0.375, 0.3156], ["Si", 0.125, 0.625, 0.3156], ["Si", 0.375, 0.875, 0.3156], ["Si", 0.625, 0.125, 0.3156], ["Si", 0.875, 0.375, 0.3156], ["Si", 0.625, 0.625, 0.3156], ["Si", 0.875, 0.875, 0.3156], ["Si", 0.0, 0.0, 0.2705], ["Si", 0.25, 0.25, 0.2705], ["Si", 0.0, 0.5, 0.2705], ["Si", 0.25, 0.75, 0.2705], ["Si", 0.5, 0.0, 0.2705], ["Si", 0.75, 0.25, 0.2705], ["Si", 0.5, 0.5, 0.2705], ["Si", 0.75, 0.75, 0.2705], ["Si", 0.125, 0.375, 0.2254], ["Si", 0.375, 0.125, 0.2254], ["Si", 0.125, 0.875, 0.2254], ["Si", 0.375, 0.625, 0.2254], ["Si", 0.625, 0.375, 0.2254], ["Si", 0.875, 0.125, 0.2254], ["Si", 0.625, 0.875, 0.2254], ["Si", 0.875, 0.625, 0.2254], ["Si", 0.0, 0.25, 0.1804], ["Si", 0.25, 0.0, 0.1804], ["Si", 0.0, 0.75, 0.1804], ["Si", 0.25, 0.5, 0.1804], ["Si", 0.5, 0.25, 0.1804], ["Si", 0.75, 0.0, 0.1804], ["Si", 0.5, 0.75, 0.1804], ["Si", 0.75, 0.5, 0.1804], ["Si", 0.125, 0.125, 0.1353], ["Si", 0.375, 0.375, 0.1353], ["Si", 0.125, 0.625, 0.1353], ["Si", 0.375, 0.875, 0.1353], ["Si", 0.625, 0.125, 0.1353], ["Si", 0.875, 0.375, 0.1353], ["Si", 0.625, 0.625, 0.1353], ["Si", 0.875, 0.875, 0.1353], ["Si", 0.9968, 0.9995, 0.0895], ["Si", 0.2475, 0.2555, 0.0892], ["Si", 0.0007, 0.4963, 0.0886], ["Si", 0.2518, 0.7495, 0.0891], ["Si", 0.4944, 0.0023, 0.0912], ["Si", 0.7511, 0.2515, 0.0893], ["Si", 0.4929, 0.503, 0.0892], ["Si", 0.7479, 0.7532, 0.0898], ["Si", 0.124, 0.3731, 0.0397], ["Si", 0.3735, 0.1294, 0.0462], ["Si", 0.1245, 0.8739, 0.0455], ["Si", 0.3691, 0.6249, 0.0401], ["Si", 0.6172, 0.3743, 0.0465], ["Si", 0.8726, 0.1233, 0.0428], ["Si", 0.615, 0.8775, 0.0462], ["Si", 0.872, 0.6236, 0.0459], ["Si", 0.023, 0.2182, 0.9965], ["Si", 0.236, 0.0171, 0.0026], ["Si", 0.0125, 0.7321, 0.002], ["Si", 0.2204, 0.5241, 0.9926], ["Si", 0.5105, 0.2365, 0.9992], ["Si", 0.7121, 0.025, 0.0022], ["Si", 0.5198, 0.7329, 0.998], ["Si", 0.7225, 0.5186, 0.0037], ["O", 0.6287, 0.661, 0.8248], ["O", 0.2596, 0.0706, 0.7817], ["O", 0.2805, 0.4939, 0.854], ["Ti", 0.9303, 0.3211, 0.538], ["Ti", 0.7667, 0.8562, 0.7355], ["Ti", 0.256, 0.7248, 0.7756], ["Ti", 0.6076, 0.9761, 0.6527], ["O", 0.2871, 0.8395, 0.6204], ["O", 0.4198, 0.6017, 0.663], ["O", 0.2611, 0.569, 0.5752], ["Ti", 0.7205, 0.4528, 0.899], ["Ti", 0.3245, 0.8613, 0.9107], ["O", 0.5751, 0.2108, 0.5693], ["Er", 0.6397, 0.2697, 0.7185], ["O", 0.7663, 0.3603, 0.6645], ["O", 0.2741, 0.2905, 0.627], ["O", 0.8975, 0.9996, 0.7255], ["Ti", 0.161, 0.1077, 0.5341], ["Ti", 0.1238, 0.5817, 0.6099], ["O", 0.7149, 0.1136, 0.6604], ["O", 0.6321, 0.748, 0.7443], ["O", 0.9597, 0.4608, 0.7221], ["O", 0.8169, 0.341, 0.5793], ["O", 0.225, 0.341, 0.7471], ["O", 0.0972, 0.8025, 0.7579], ["Ti", 0.2964, 0.413, 0.7984], ["O", 0.7694, 0.8873, 0.6534], ["O", 0.7586, 0.4511, 0.9571], ["O", 0.0383, 0.5396, 0.8799], ["O", 0.452, 0.2954, 0.9554], ["O", 0.3277, 0.0937, 0.5525], ["O", 0.7069, 0.8044, 0.8881], ["Ti", 0.112, 0.2405, 0.6302], ["O", 0.497, 0.721, 0.5673], ["Er", 0.133, 0.9928, 0.7247], ["Ti", 0.6582, 0.3197, 0.6073], ["O", 0.1317, 0.1165, 0.9866], ["O", 0.7593, 0.7361, 0.5855], ["O", 0.4478, 0.4773, 0.7926], ["O", 0.3505, 0.2684, 0.8248], ["O", 0.7985, 0.206, 0.7613], ["O", 0.061, 0.0278, 0.4931], ["Ti", 0.8738, 0.0284, 0.6632], ["Ti", 0.9259, 0.4845, 0.8335], ["O", 0.9488, 0.7982, 0.9597], ["Ti", 0.9224, 0.4158, 0.6633], ["O", 0.3095, 0.955, 0.9619], ["O", 0.5999, 0.4672, 0.6016], ["O", 0.8123, 0.8704, 0.7941], ["Ti", 0.8615, 0.8884, 0.9201], ["O", 0.8032, 0.5805, 0.8734], ["Er", 0.0309, 0.6464, 0.7159], ["O", 0.1059, 0.6217, 0.9864], ["O", 0.4382, 0.1817, 0.7227], ["O", 0.1268, 0.6171, 0.4666], ["O", 0.4838, 0.7731, 0.9468], ["O", 0.0354, 0.9036, 0.6632], ["O", 0.1147, 0.9885, 0.5767], ["O", 0.4313, 0.7868, 0.8668], ["O", 0.9295, 0.8049, 0.868], ["Ti", 0.6383, 0.8006, 0.5539], ["Ti", 0.1858, 0.5897, 0.8911], ["O", 0.5816, 0.2217, 0.7922], ["O", 0.4748, 0.9777, 0.7821], ["Ti", 0.7258, 0.2761, 0.8229], ["O", 0.04, 0.9737, 0.8142], ["O", 0.9369, 0.0319, 0.9101], ["O", 0.6297, 0.6317, 0.9903], ["Ti", 0.0281, 0.7966, 0.8185], ["O", 0.0544, 0.4134, 0.6169], ["Ti", 0.1713, 0.0701, 0.8337], ["O", 0.2608, 0.4954, 0.9407], ["Ti", 0.5531, 0.5076, 0.662], ["Ti", 0.9489, 0.1939, 0.8921], ["Ti", 0.4283, 0.14, 0.7809], ["O", 0.9814, 0.4554, 0.5046], ["O", 0.6733, 0.6294, 0.6603], ["O", 0.6166, 0.1338, 0.9874], ["O", 0.0947, 0.1961, 0.8651], ["O", 0.8368, 0.2517, 0.4948], ["O", 0.8806, 0.8798, 0.4659], ["Ti", 0.5572, 0.594, 0.7723], ["Ti", 0.4964, 0.8608, 0.739], ["O", 0.2558, 0.9781, 0.8719], ["O", 0.4641, 0.0772, 0.6336], ["O", 0.5936, 0.4836, 0.7246], ["O", 0.2187, 0.1145, 0.674], ["O", 0.8579, 0.7395, 0.7089], ["O", 0.4732, 0.5421, 0.5017], ["Ti", 0.3427, 0.7539, 0.6659], ["O", 0.5179, 0.9759, 0.5101], ["O", 0.746, 0.9517, 0.9577], ["O", 0.8361, 0.1403, 0.8397], ["O", 0.7744, 0.4237, 0.8025], ["O", 0.6399, 0.1307, 0.4648], ["O", 0.0348, 0.2848, 0.684], ["O", 0.4295, 0.7117, 0.7719], ["O", 0.8586, 0.3495, 0.8747], ["O", 0.492, 0.8475, 0.6738], ["Ti", 0.8025, 0.7076, 0.6444], ["O", 0.0656, 0.2287, 0.5639], ["O", 0.3036, 0.8356, 0.7215], ["O", 0.6933, 0.7577, 0.498], ["O", 0.9323, 0.5879, 0.6482], ["O", 0.969, 0.2583, 0.9487], ["O", 0.0584, 0.7197, 0.5863], ["O", 0.1773, 0.6527, 0.6624], ["Ti", 0.5581, 0.7138, 0.8908], ["O", 0.2113, 0.5809, 0.7596], ["Ti", 0.7834, 0.7289, 0.8378], ["Ti", 0.8937, 0.0879, 0.783], ["Ti", 0.3677, 0.1915, 0.6625], ["O", 0.5279, 0.3199, 0.6588], ["O", 0.3739, 0.367, 0.4595], ["Ti", 0.0629, 0.3271, 0.7466], ["O", 0.6344, 0.9667, 0.72], ["O", 0.6071, 0.9444, 0.5898], ["O", 0.926, 0.6513, 0.8036], ["O", 0.5591, 0.5428, 0.9014], ["O", 0.1762, 0.7287, 0.8329], ["O", 0.3058, 0.7435, 0.4991], ["O", 0.0438, 0.4043, 0.8026], ["O", 0.6229, 0.3258, 0.873], ["Er", 0.428, 0.3821, 0.893], ["Ti", 0.1188, 0.863, 0.612], ["O", 0.2033, 0.2218, 0.4907], ["Ti", 0.4868, 0.0707, 0.5649], ["Ti", 0.3794, 0.6374, 0.5386], ["O", 0.039, 0.164, 0.7659], ["O", 0.2168, 0.7442, 0.9181], ["O", 0.9672, 0.1242, 0.6325]]}, "structure_after_r2scan": {"lattice_angstrom": [[10.88, 0.0, 0.0], [0.0, 10.88, 0.0], [0.0, 0.0, 30.161]], "sites_fractional": [["Si", 0.9929, 0.9737, 0.4521], ["Si", 0.2674, 0.272, 0.4465], ["Si", 0.0244, 0.5215, 0.4541], ["Si", 0.2375, 0.7206, 0.4488], ["Si", 0.5443, 0.0229, 0.4581], ["Si", 0.7512, 0.2297, 0.4496], ["Si", 0.4696, 0.4796, 0.4509], ["Si", 0.7735, 0.7833, 0.4513], ["Si", 0.1231, 0.3796, 0.405], ["Si", 0.3835, 0.1179, 0.412], ["Si", 0.132, 0.8703, 0.4069], ["Si", 0.3769, 0.6204, 0.4026], ["Si", 0.6321, 0.3791, 0.4112], ["Si", 0.8866, 0.119, 0.4057], ["Si", 0.6304, 0.8818, 0.4063], ["Si", 0.876, 0.6266, 0.4107], ["Si", 0.0016, 0.2511, 0.3606], ["Si", 0.2552, 0.0009, 0.3629], ["Si", 0.0002, 0.7487, 0.362], ["Si", 0.2483, 0.4996, 0.3587], ["Si", 0.5036, 0.2501, 0.364], ["Si", 0.7536, 0.0028, 0.3599], ["Si", 0.5031, 0.7534, 0.3614], ["Si", 0.7516, 0.5028, 0.3632], ["Si", 0.125, 0.125, 0.3156], ["Si", 0.375, 0.375, 0.3156], ["Si", 0.125, 0.625, 0.3156], ["Si", 0.375, 0.875, 0.3156], ["Si", 0.625, 0.125, 0.3156], ["Si", 0.875, 0.375, 0.3156], ["Si", 0.625, 0.625, 0.3156], ["Si", 0.875, 0.875, 0.3156], ["Si", 0.0, 0.0, 0.2705], ["Si", 0.25, 0.25, 0.2705], ["Si", 0.0, 0.5, 0.2705], ["Si", 0.25, 0.75, 0.2705], ["Si", 0.5, 0.0, 0.2705], ["Si", 0.75, 0.25, 0.2705], ["Si", 0.5, 0.5, 0.2705], ["Si", 0.75, 0.75, 0.2705], ["Si", 0.125, 0.375, 0.2254], ["Si", 0.375, 0.125, 0.2254], ["Si", 0.125, 0.875, 0.2254], ["Si", 0.375, 0.625, 0.2254], ["Si", 0.625, 0.375, 0.2254], ["Si", 0.875, 0.125, 0.2254], ["Si", 0.625, 0.875, 0.2254], ["Si", 0.875, 0.625, 0.2254], ["Si", 0.0, 0.25, 0.1804], ["Si", 0.25, 0.0, 0.1804], ["Si", 0.0, 0.75, 0.1804], ["Si", 0.25, 0.5, 0.1804], ["Si", 0.5, 0.25, 0.1804], ["Si", 0.75, 0.0, 0.1804], ["Si", 0.5, 0.75, 0.1804], ["Si", 0.75, 0.5, 0.1804], ["Si", 0.125, 0.125, 0.1353], ["Si", 0.375, 0.375, 0.1353], ["Si", 0.125, 0.625, 0.1353], ["Si", 0.375, 0.875, 0.1353], ["Si", 0.625, 0.125, 0.1353], ["Si", 0.875, 0.375, 0.1353], ["Si", 0.625, 0.625, 0.1353], ["Si", 0.875, 0.875, 0.1353], ["Si", 0.9963, 1.0, 0.0891], ["Si", 0.2476, 0.2557, 0.0887], ["Si", 0.0002, 0.498, 0.0882], ["Si", 0.2502, 0.7502, 0.0894], ["Si", 0.4928, 0.0049, 0.0915], ["Si", 0.7506, 0.2516, 0.089], ["Si", 0.4935, 0.5014, 0.0895], ["Si", 0.7486, 0.7535, 0.0905], ["Si", 0.1232, 0.3744, 0.0388], ["Si", 0.374, 0.1315, 0.0447], ["Si", 0.1248, 0.8749, 0.0448], ["Si", 0.3668, 0.6226, 0.0412], ["Si", 0.6178, 0.3754, 0.0455], ["Si", 0.8712, 0.1234, 0.0417], ["Si", 0.6168, 0.8803, 0.0481], ["Si", 0.873, 0.6277, 0.0453], ["Si", 0.0222, 0.2188, 0.9963], ["Si", 0.2344, 0.0191, 0.0022], ["Si", 0.0134, 0.7357, 0.0008], ["Si", 0.2192, 0.5264, 0.9921], ["Si", 0.5124, 0.2381, 0.9976], ["Si", 0.7105, 0.0241, 0.0017], ["Si", 0.5188, 0.7341, 0.0037], ["Si", 0.7218, 0.5244, 0.0046], ["O", 0.6449, 0.6439, 0.8142], ["O", 0.2571, 0.0865, 0.7813], ["O", 0.2878, 0.5037, 0.852], ["Ti", 0.9222, 0.3415, 0.5362], ["Ti", 0.7628, 0.8577, 0.7317], ["Ti", 0.254, 0.7291, 0.7748], ["Ti", 0.5905, 0.9933, 0.6515], ["O", 0.2949, 0.8487, 0.6143], ["O", 0.4261, 0.6261, 0.6623], ["O", 0.2576, 0.5837, 0.5673], ["Ti", 0.722, 0.4572, 0.9001], ["Ti", 0.3189, 0.8655, 0.9096], ["O", 0.5643, 0.2242, 0.5667], ["Er", 0.6347, 0.2983, 0.7147], ["O", 0.767, 0.386, 0.6602], ["O", 0.2523, 0.2807, 0.6229], ["O", 0.9055, 0.9868, 0.7279], ["Ti", 0.1595, 0.1168, 0.532], ["Ti", 0.1177, 0.6008, 0.6002], ["O", 0.6771, 0.1485, 0.6575], ["O", 0.62, 0.7561, 0.7365], ["O", 0.9773, 0.4893, 0.7127], ["O", 0.8046, 0.3487, 0.5766], ["O", 0.233, 0.3519, 0.741], ["O", 0.094, 0.8047, 0.7572], ["Ti", 0.2974, 0.4214, 0.7942], ["O", 0.7657, 0.9205, 0.6564], ["O", 0.7628, 0.4587, 0.9577], ["O", 0.0424, 0.5262, 0.8771], ["O", 0.4573, 0.2993, 0.9532], ["O", 0.3285, 0.0899, 0.5428], ["O", 0.7065, 0.7972, 0.8885], ["Ti", 0.0948, 0.2267, 0.6219], ["O", 0.5024, 0.7347, 0.5634], ["Er", 0.1304, 0.9934, 0.7271], ["Ti", 0.649, 0.3324, 0.6054], ["O", 0.1289, 0.1165, 0.9854], ["O", 0.7653, 0.784, 0.5806], ["O", 0.4416, 0.4852, 0.7822], ["O", 0.3592, 0.2817, 0.8219], ["O", 0.8064, 0.1966, 0.733], ["O", 0.0654, 0.0155, 0.4978], ["Ti", 0.8294, 0.0785, 0.677], ["Ti", 0.9315, 0.4834, 0.8297], ["O", 0.9527, 0.8034, 0.9576], ["Ti", 0.9247, 0.443, 0.6551], ["O", 0.3036, 0.9621, 0.9592], ["O", 0.5974, 0.4833, 0.5969], ["O", 0.8017, 0.8454, 0.7913], ["Ti", 0.8565, 0.8879, 0.9188], ["O", 0.8046, 0.5756, 0.8716], ["Er", 0.0415, 0.6764, 0.7039], ["O", 0.1057, 0.6246, 0.9841], ["O", 0.4417, 0.1997, 0.7206], ["O", 0.1319, 0.6227, 0.4651], ["O", 0.4763, 0.7819, 0.9534], ["O", 0.0842, 0.8739, 0.6682], ["O", 0.1334, 0.0538, 0.5933], ["O", 0.4406, 0.7895, 0.8715], ["O", 0.9268, 0.8123, 0.8658], ["Ti", 0.6324, 0.8259, 0.5471], ["Ti", 0.1862, 0.5884, 0.8897], ["O", 0.5911, 0.231, 0.7871], ["O", 0.471, 0.9933, 0.7798], ["Ti", 0.7165, 0.2851, 0.8243], ["O", 0.0393, 0.9819, 0.8077], ["O", 0.9142, 0.0404, 0.905], ["O", 0.6285, 0.6368, 0.9887], ["Ti", 0.023, 0.7989, 0.8162], ["O", 0.0386, 0.4377, 0.6046], ["Ti", 0.1663, 0.0721, 0.832], ["O", 0.2624, 0.4981, 0.9397], ["Ti", 0.5597, 0.5301, 0.6566], ["Ti", 0.9453, 0.2002, 0.8913], ["Ti", 0.4282, 0.1555, 0.7782], ["O", 0.978, 0.4734, 0.5029], ["O", 0.6739, 0.6583, 0.6508], ["O", 0.6176, 0.1338, 0.9853], ["O", 0.0902, 0.199, 0.8626], ["O", 0.8372, 0.2661, 0.4922], ["O", 0.882, 0.8802, 0.467], ["Ti", 0.5545, 0.6089, 0.7658], ["Ti", 0.4893, 0.8733, 0.7377], ["O", 0.2505, 0.9739, 0.8686], ["O", 0.4465, 0.092, 0.63], ["O", 0.6036, 0.5043, 0.7189], ["O", 0.2283, 0.1082, 0.6806], ["O", 0.8574, 0.7491, 0.703], ["O", 0.476, 0.5503, 0.499], ["Ti", 0.3328, 0.7648, 0.6633], ["O", 0.536, 0.9724, 0.5104], ["O", 0.7413, 0.9447, 0.9576], ["O", 0.8311, 0.1541, 0.8268], ["O", 0.7881, 0.4103, 0.7967], ["O", 0.6427, 0.1354, 0.4652], ["O", 0.0366, 0.3086, 0.6738], ["O", 0.4279, 0.7305, 0.7749], ["O", 0.8502, 0.3467, 0.8747], ["O", 0.4781, 0.8731, 0.6734], ["Ti", 0.8039, 0.7407, 0.6375], ["O", 0.0451, 0.2363, 0.56], ["O", 0.299, 0.8389, 0.7212], ["O", 0.691, 0.7574, 0.4954], ["O", 0.9334, 0.6172, 0.6391], ["O", 0.9723, 0.2592, 0.9472], ["O", 0.0679, 0.7575, 0.5823], ["O", 0.186, 0.6465, 0.6536], ["Ti", 0.5566, 0.7213, 0.903], ["O", 0.2135, 0.5902, 0.7542], ["Ti", 0.7805, 0.7244, 0.836], ["Ti", 0.8994, 0.1121, 0.772], ["Ti", 0.3526, 0.1991, 0.663], ["O", 0.5242, 0.3481, 0.6562], ["O", 0.3733, 0.3689, 0.4618], ["Ti", 0.0704, 0.3492, 0.7366], ["O", 0.6353, 0.9785, 0.7191], ["O", 0.5968, 0.9601, 0.5909], ["O", 0.9284, 0.6462, 0.8049], ["O", 0.5587, 0.5498, 0.9025], ["O", 0.1688, 0.729, 0.8316], ["O", 0.3122, 0.7558, 0.4947], ["O", 0.0491, 0.4121, 0.7955], ["O", 0.6149, 0.3389, 0.8714], ["Er", 0.427, 0.3926, 0.8932], ["Ti", 0.1314, 0.8905, 0.6118], ["O", 0.1907, 0.233, 0.4903], ["Ti", 0.4829, 0.0819, 0.564], ["Ti", 0.3842, 0.6504, 0.5341], ["O", 0.0424, 0.1828, 0.7557], ["O", 0.2151, 0.7442, 0.9157], ["O", 0.9494, 0.1188, 0.6435]]}, "definitions": "The barrier for holes is the channel's valence edge less the insulator's, and that for electrons is the insulator's conduction edge less the channel's. By our own rule, the glass's valence edge passes over one filled level for every 20 anions, which in oxides usually puts it 0.2 to 0.7 eV under the highest, and with nitrogen can put it further. Its conduction edge passes over up to as many empty levels that are spread over fewer than ten atoms.", "run_times": ["r²SCAN and HSE06 on the channel's crystal in our DFT code (8 atoms): 26 s on 16 vCPUs (Intel Xeon).", "melt, quench and vibrations of the glass with PET-MAD, 6 runs (106 atoms): 1,819 to 2,659 s each on 4 vCPUs (AMD EPYC).", "r²SCAN relaxation of the glass in our DFT code, 6 runs (106 atoms): 191 to 647 s each on 16 vCPUs (AMD EPYC, Intel Xeon).", "levels of the glass in our DFT code, once with HSE06 and twice with dielectric-dependent PBE0, 6 runs (106 atoms): 309 to 798 s each on 16 vCPUs (AMD EPYC, Intel Xeon).", "melt and quench of the insulator on the channel with PET-MAD, 10 runs (219 atoms): 946 to 1,199 s each on 16 vCPUs (AMD EPYC).", "r²SCAN relaxation of the stack in our DFT code, 10 runs (219 atoms): 177 to 319 s each on 16 vCPUs (AMD EPYC, Intel Xeon)."]}